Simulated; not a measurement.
{"formula": "SrAu4Zn6", "space_group": "P-6m2", "property": "Mössbauer parameters", "of": {"nucleus": "197Au"}, "method": {"name": "r²SCAN", "program": "dft", "known_error": "Those of linear gold(I) were 11 to 38% too small, and those of square-planar gold(III) up to 1.9 mm/s off, most of all where the measured one is near zero."}, "notes": ["Spin–orbit coupling is left out, which can move the gradients at and beside Au. In our tests it moved some heavy elements' by next to nothing, and Bi's in Bi₂Se₃ by over half.", "The line was fitted to shifts from −1.47 to +2.45 mm/s, so one outside that range may be further off."], "caution": "Some of these results are doubtful; see the notes after them.", "values": {"sites": {"Au1": {"isomer_shift_mm_per_s": null, "quadrupole_splitting_mm_per_s": -1.5, "Vzz_1e21_V_per_m2": -14.1, "asymmetry": 0, "Vzz_axis": "along c"}, "Au2": {"isomer_shift_mm_per_s": null, "quadrupole_splitting_mm_per_s": 0.23}}}, "structure": {"cell": {"a": 7.344, "c": 4.273}, "sites": [["Sr", "1a", 0, 0, 0], ["Au", "1c", "1/3", "2/3", 0], ["Au", "3k", 0.8008, 0.1992, 0.5], ["Zn", "3j", 0.5396, 0.4604, 0], ["Zn", "3k", 0.2075, 0.7925, 0.5]], "relaxed_in": "r²SCAN", "starting_structure": "a calculated one from the Open Quantum Materials Database"}, "ground_state": {"method": "r²SCAN", "program": "dft", "energy_above_hull_meV_per_atom": 18, "magnetic_order": "none"}, "notes_on_the_results": {"notes": ["The parameters are for atoms at rest. Velocities are for the γ ray of 77.3 keV. The splitting has the sign of eQVzz, for the ground level's tabulated quadrupole moment Q of +547 mb (Stone, IAEA, INDC(NDS)-0833, 2021). A site's number counts its element's sites in the structure's order.", "At Au1 the isomer shift comes out as +4.85 mm/s.", "At Au1, a coarser mesh of k-points changes the quadrupole splitting by 0.29 mm/s.", "At Au2 the isomer shift comes out as +4.42 mm/s.", "At Au2, a coarser mesh of k-points changes the quadrupole splitting by 0.09 mm/s.", "So its gradient, in 10²¹ V/m², isn't given as a value: Vzz = +1.93 along c and η = 0.84.", "By Löwdin's projections in the DFT code, Au1's d orbitals hold 9.77 electrons, and dxy + dx²−y² − (dxz + dyz)/2 − dz² is +0.01, with z along the axis of Vzz; Au2's d orbitals hold 9.75 electrons, and dxy + dx²−y² − (dxz + dyz)/2 − dz² is 0.00, with z along the axis of Vzz. These counts move charge from anions to cations, so they compare only between sites with like neighbours, and to about 0.03 electron. A positive imbalance makes Vzz more positive, but uneven p orbitals, which aren't counted, often outweigh it.", "The isomer shift is against a source in Pt, from the density at the nucleus by a straight line that is fitted to the measured shifts of 12 sites. It misses those by nearly a fifth of their range, so the shift isn't given as a value."]}, "run_times": {"this_property": ["r²SCAN single point with electric field gradients (11 atoms, 1,215 k-points): 28 s on 4 vCPUs (Intel Xeon).", "r²SCAN single point with electric field gradients on a coarser k-mesh as a check (11 atoms, 588 k-points): 33 s on 4 vCPUs (Intel Xeon).", "r²SCAN single point (11 atoms, 588 k-points): 46 s on 4 vCPUs (AMD EPYC).", "Together these used 7.1 vCPU-minutes."]}}